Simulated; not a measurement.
{"formula": "Ti4SiPN2", "space_group": "P-6m2", "property": "electric field gradients and quadrupole couplings", "method": {"name": "r²SCAN", "program": "dft", "known_error": "In our tests on 74 crystals, 83 quadrupole couplings of various elements lay typically 10% from the measured ones, and within 25% four times in five, though small ones can be far off."}, "notes": ["The gradients are for atoms at rest. Vzz is the tensor's principal value of largest size. A coupling is the size of eQVzz/h, for the isotope's tabulated quadrupole moment Q (Stone, IAEA, INDC(NDS)-0833, 2021). A site's number counts its element's sites in the structure's order."], "caution": "Some of these results are doubtful; see the notes after them.", "structure": {"cell": {"a": 3.07, "c": 11.997}, "sites": [["Ti", "2g", 0, 0, 0.3558], ["Ti", "2h", "1/3", "2/3", 0.1651], ["Si", "1a", 0, 0, 0], ["P", "1d", "1/3", "2/3", 0.5], ["N", "2i", "2/3", "1/3", 0.2592]], "relaxed_in": "r²SCAN", "starting_structure": "a calculated one from the Open Quantum Materials Database"}, "values": {"sites": {"Ti1": {"Vzz_1e21_V_per_m2": -0.32, "asymmetry": 0.0, "isotope": "49Ti", "quadrupole_coupling_size_MHz": 1.94, "highest_NQR_line_MHz": 0.415}, "Ti2": {"Vzz_1e21_V_per_m2": 0.37, "asymmetry": 0.0, "isotope": "49Ti", "quadrupole_coupling_size_MHz": 2.2, "highest_NQR_line_MHz": 0.472}, "Si": {"Vzz_1e21_V_per_m2": -7.74, "asymmetry": 0.0}, "P": {"Vzz_1e21_V_per_m2": -3.07, "asymmetry": 0.0}, "N": {"Vzz_1e21_V_per_m2": 0.02}}}, "ground_state": {"method": "r²SCAN", "program": "dft", "energy_above_hull_meV_per_atom": 81, "magnetic_order": "none"}, "notes_on_the_results": {"notes": ["By Löwdin's projections, N's p orbital along the axis of Vzz holds 1.42 electrons, and the two across it 1.41 each on average. These counts move charge from anions to cations, so they compare only between sites with like neighbours, and to about 0.03 electron. In our tests an imbalance of under 0.2 electron followed the gradient poorly.", "At Ti1, Ti2, Si and P, a coarser mesh of k-points may change the gradient by up to a quarter, or by 0.04 × 10²¹ V/m² where it is small.", "At N the asymmetry comes out as 0.00, with Vzz along c, and 14N's coupling and highest NQR line as 0.0088 and 0.0066 MHz. Only Vzz is given as a value, and it shows only that the gradient is near zero, since in a metal so small a one may be mostly the k-mesh's noise."]}, "run_times": {"this_property": ["r²SCAN single point with electric field gradients (8 atoms, 5,103 k-points): 13 s on 16 vCPUs (AMD EPYC).", "r²SCAN single point with electric field gradients (8 atoms, 2,646 k-points): 26 s on 4 vCPUs (AMD EPYC).", "r²SCAN single point (8 atoms, 1,280 k-points): 19 s on 4 vCPUs (AMD EPYC).", "Together these used 6.5 vCPU-minutes."]}}